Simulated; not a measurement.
{"material": "HfO2 with Gd on 12.5% of the cation sites and compensating vacancies on 3.12% of the O sites, as a (001) film at 0% biaxial strain", "wanted": "its permittivity, stiffness and piezoelectric constants", "series": ["HfO2 with 2n Gd on cation sites and n anion vacancies, in a cell of 32 formula units, as a (001) film at 0% strain: the number n changes", "Fluorite oxides with 4 Gd on cation sites and 2 anion vacancies, in a cell of 32 formula units, as a (001) film at 0% strain: the host changes", "HfO2 with 4 X on cation sites and 2 anion vacancies, in a cell of 32 formula units, as a (001) film at 0% strain: the element X changes", "HfO2 with 4 Gd on cation sites and 2 anion vacancies, in a cell of 32 formula units, as a (001) film: the strain changes"], "method": "Plane-wave PAW DFT in our DFT code, at 0 K, in a neutral periodic cell of 32 formula units, Hf28Gd4O62, with a smooth cutoff centred at 570 eV (510 in HSE06). Structures were searched with the learned potential PET-MAD, and relaxed on the forces of r²SCAN+rVV10. The cations are in one fixed quasi-random arrangement. Vacancies and guest anions are on the lowest sites that a search of each stress-free phase found. The search for the tetragonal phase leans against forms in which Hf and Zr lose their eighth bond, so such a form can lie lower. The film is a bulk cell with no surfaces, whose plane is held at this strain from the same composition's stress-free polar phase (positive is tensile). It can stretch and shear out of that plane. The other phases are clamped to that plane, each in the lowest of the orientations that fit it best. One that wasn't found may last in an orientation that fits less well. The 4f shell of Gd is held in the core. Values in r²SCAN, PBEsol and LDA are each relaxed again in that functional, on its own lattice. Gaps are between the last filled and the first empty level on four k-points that include Γ, after a search for lower electronic states, and HSE06's are on the r²SCAN+rVV10 structures. Optical permittivities and Born charges are by perturbation theory, on k-points that our DFT code refines. The ions' harmonic response, the stiffness and the Berry phases are by finite differences on the k-point (¼, ¼, ¼).", "definitions": "Permittivities are relative and at fixed strain, stiffnesses are at fixed field, and piezoelectric constants are the proper ones. All are those of one domain, with no part from moving walls, hopping defects or a change of phase. Axes 1, 2 and 3 are x, y and z, which lie along or near each cell's a, b and c. In the polar phase a is the long axis, and c points along the polarisation as counted from the fluorite structure. The tetragonal phase has a cell like the fluorite's, and its fourfold axis is that of its largest shift, which is usually a. d33f is along the normal of the film, with the plane across it clamped. A mean is a third of the trace. Stiffnesses are the slopes of the stress in the strained state, and C13 is that of σ3. The effective polar frequency is that at which one vibration with all the Born charges' strength would give the ions' part of the permittivity. The shifts are means along axis 3, for a field or a strain along it, and linearity is tested only there. Coordinations are Hoppe's effective ones.", "known_errors": ["Mean errors of r²SCAN+rVV10 against measurements at room temperature, with marks that were set beforehand: monoclinic and polar fluorites' static permittivity, 17% on 4 values (mark 25%); bulk yttria-stabilised zirconia's static permittivity, 21% on 4 values (mark 20%) and 44% on 1 change with doping, which misses; doped tetragonal and cubic films' static permittivity, 41% on 6 values (mark 25%), which misses; yttria-stabilised zirconia's optical permittivity, 9% on 1 value (mark 10%).", "For HfO2 and its alloys alone, the sizes were off by these amounts: static permittivity −31 to +145% (8 values).", "For ZrO2 and its alloys alone, the sizes were off by these amounts: static permittivity −11 to +27% (6 values); optical permittivity +9% (1 value).", "Laboratories differ by up to about half on these permittivities. Stiffnesses, piezoelectric constants, strained films and uncompensated vacancies weren't checked against measurements.", "Against denser k-meshes, in one or two doped cells, the semilocal permittivities, stiffnesses and e33 moved by 0.2% at most, and the shears' e by under 2%, but the one k-point splits tetragonal HfO2's two equal principal values by up to 6%.", "In 16 polar cells VASP, along our DFT code's patterns of shifts, differed on average by 2.9% in the ions' part of ε33, 3.7% in e33 and 0.6% in C33.", "In 3 doped hafnias, the standard deviation between two or three quasi-random arrangements was 0 to 2% in the monoclinic phase's mean static permittivity, 1 to 5% in the polar one's, 18 to 39% in the tetragonal one's and 7 to 43% in e33.", "In 5 doped zirconias, the standard deviation between two or three quasi-random arrangements was 0 to 1% in the monoclinic phase's mean static permittivity, 1 to 10% in the polar one's, 2 to 7% in the tetragonal one's and 3 to 32% in e33."], "doubts": ["Some of these results are doubtful; see the notes after them."], "phases": {"polar orthorhombic (Pca2₁)": {"mean_static_permittivity": {"r²SCAN+rVV10": 21.9, "r²SCAN": 22.2, "PBEsol": 23.4, "LDA": 22.4}, "static_permittivity_normal_to_the_film": {"r²SCAN+rVV10": 24.2, "r²SCAN": 24.1, "PBEsol": 25.8, "LDA": 24.4}, "static_permittivity_11_22_33": {"r²SCAN+rVV10": [19.3, 22.2, 24.2], "r²SCAN": [19.5, 23.0, 24.1], "PBEsol": [20.5, 24.0, 25.8], "LDA": [19.8, 23.1, 24.4]}, "mean_optical_permittivity": {"r²SCAN+rVV10": 4.62, "r²SCAN": 4.59, "PBEsol": 5.0, "LDA": 5.03}, "e33_C_per_m2": {"r²SCAN+rVV10": -0.87, "r²SCAN": -0.85, "PBEsol": -0.78, "LDA": -0.94}, "e31_C_per_m2": {"r²SCAN+rVV10": -0.34, "r²SCAN": -0.87, "PBEsol": -0.23, "LDA": -0.05}, "e32_C_per_m2": {"r²SCAN+rVV10": -1.09, "r²SCAN": -1.11, "PBEsol": -1.02, "LDA": -1.0}, "e15_C_per_m2": {"r²SCAN+rVV10": 0.18, "r²SCAN": 0.0, "PBEsol": 0.2, "LDA": 0.29}, "e24_C_per_m2": {"r²SCAN+rVV10": 0.63, "r²SCAN": 0.6, "PBEsol": 0.67, "LDA": 0.74}, "d33f_pm_per_V": {"r²SCAN+rVV10": -2.08, "r²SCAN": -2.15, "PBEsol": -1.87, "LDA": -2.3}, "C11_C22_C33_GPa": {"r²SCAN+rVV10": [342, 379, 382], "r²SCAN": [333, 375, 381], "PBEsol": [326, 364, 368], "LDA": [360, 388, 389]}, "C23_C13_C12_GPa": {"r²SCAN+rVV10": [133, 117, 149], "r²SCAN": [130, 110, 139], "PBEsol": [129, 114, 142], "LDA": [140, 132, 159]}, "C44_C55_C66_GPa": {"r²SCAN+rVV10": [81, 62, 107], "r²SCAN": [80, 64, 104], "PBEsol": [75, 57, 100], "LDA": [78, 67, 106]}, "gap_eV": {"r²SCAN+rVV10": 4.25, "r²SCAN": 4.31, "PBEsol": 3.82, "LDA": 3.81, "HSE06": 5.39}, "lattice_constants_A": {"r²SCAN+rVV10": [5.256, 5.065, 5.12], "r²SCAN": [5.274, 5.077, 5.134], "PBEsol": [5.25, 5.063, 5.115], "LDA": [5.198, 5.024, 5.071]}, "what_explains_them_in_r²SCAN+rVV10": {"angles_deg": [89.4, 90.1, 90.0], "volume_per_cation_site_A3": 34.07, "density_g_per_cm3": 10.081, "by_element": {"Gd": {"coordination": 6.8, "bond_A": 2.317, "bader_charge_e": 2.21, "mean_born_charge_e": 4.0, "shift_against_O_pm_per_MV_per_cm": 0.99, "shift_against_O_pm_per_percent_of_strain": -1.35}, "Hf": {"coordination": 6.5, "bond_A": 2.125, "bader_charge_e": 2.72, "mean_born_charge_e": 5.14, "shift_against_O_pm_per_MV_per_cm": 0.86, "shift_against_O_pm_per_percent_of_strain": -0.66}, "O": {"coordination": 3.3, "bond_A": 2.138, "bader_charge_e": -1.37, "mean_born_charge_e": -2.58}}, "mean_stress_in_the_plane_GPa": 0.0, "anions'_mean_polar_shift_A": 0.246, "vacancies'_and_guest_anions'_sites": [{"what": "anion vacancy", "bonded_sites": ["Gd", "Hf", "Hf"], "nearest_dopant_A": 2.0, "nearest_vacancy_A": 5.8}, {"what": "anion vacancy", "bonded_sites": ["Hf", "Hf", "Hf"], "nearest_dopant_A": 3.4, "nearest_vacancy_A": 5.8}], "effective_polar_frequency_per_cm": 290, "ions'_part_of_the_permittivity_33": {"linear": 19.6, "between fields of ±1 MV/cm": 19.6}, "with_the_ions_clamped": {"e33_C_per_m2": 0.5, "C33_GPa": 429}, "ions'_part_of_e33_C_per_m2": {"linear": -1.37, "between strains of ±0.5%": -1.38}}}, "tetragonal (P4₂/nmc)": {"orientation": "It has its fourfold axis in the film's plane.", "static_permittivity_normal_to_the_film": {"r²SCAN+rVV10": 31.6, "r²SCAN": 28.6, "PBEsol": 29.4, "LDA": 29.8}, "static_permittivity's_principal_values": {"r²SCAN+rVV10": [20.0, 29.7, 33.4], "r²SCAN": [19.0, 27.1, 29.4], "PBEsol": [19.8, 30.4], "LDA": [22.0, 27.2, 30.5]}, "mean_optical_permittivity": {"r²SCAN+rVV10": 4.61, "r²SCAN": 4.56, "PBEsol": 4.97, "LDA": 5.05}, "gap_eV": {"r²SCAN+rVV10": 4.77, "r²SCAN": 4.74, "PBEsol": 4.18, "LDA": 4.12, "HSE06": 5.94}, "lattice_constants_A": {"r²SCAN+rVV10": [5.256, 5.065, 5.118], "r²SCAN": [5.274, 5.077, 5.138], "PBEsol": [5.25, 5.063, 5.121], "LDA": [5.198, 5.024, 5.059]}, "share_of_Hf_and_Zr_with_eight_bonds_of_those_that_vacancies_allow": {"r²SCAN+rVV10": 0.24, "r²SCAN": 0.1, "PBEsol": 0.1, "LDA": 0.33}, "what_explains_them_in_r²SCAN+rVV10": {"angles_deg": [90.4, 90.7, 90.0], "volume_per_cation_site_A3": 34.06, "density_g_per_cm3": 10.085, "by_element": {"Gd": {"coordination": 7.4, "bond_A": 2.356, "bader_charge_e": 2.22, "mean_born_charge_e": 3.99, "shift_against_O_pm_per_MV_per_cm": 1.21}, "Hf": {"coordination": 6.5, "bond_A": 2.128, "bader_charge_e": 2.73, "mean_born_charge_e": 5.15, "shift_against_O_pm_per_MV_per_cm": 1.15}, "O": {"coordination": 3.3, "bond_A": 2.147, "bader_charge_e": -1.37, "mean_born_charge_e": -2.58}}, "mean_stress_in_the_plane_GPa": 0.7, "anions'_mean_tetragonal_shift_along_a_b_c_A": [0.2, 0.09, 0.06], "vacancies'_and_guest_anions'_sites": [{"what": "anion vacancy", "bonded_sites": ["Hf", "Hf", "Hf", "Hf"], "nearest_dopant_A": 4.1, "nearest_vacancy_A": 6.5}, {"what": "anion vacancy", "bonded_sites": ["Hf", "Hf", "Hf", "Hf"], "nearest_dopant_A": 4.3, "nearest_vacancy_A": 6.5}], "effective_polar_frequency_per_cm": 250, "ions'_part_of_the_permittivity_33": {"linear": 26.9, "between fields of ±1 MV/cm": 27.3}}}, "monoclinic (P2₁/c)": {"orientation": "It has its long axis (when stress-free) along the film's normal and its twofold axis in the film's plane.", "mean_static_permittivity": {"r²SCAN+rVV10": 17.2, "r²SCAN": 17.7, "PBEsol": 18.2, "LDA": 17.2}, "static_permittivity_normal_to_the_film": {"r²SCAN+rVV10": 15.1, "r²SCAN": 15.5, "PBEsol": 15.8, "LDA": 15.0}, "static_permittivity's_principal_values": {"r²SCAN+rVV10": [14.8, 18.1, 18.7], "r²SCAN": [15.2, 18.7, 19.1], "PBEsol": [15.6, 19.1, 19.8], "LDA": [14.8, 18.1, 18.9]}, "mean_optical_permittivity": {"r²SCAN+rVV10": 4.5, "r²SCAN": 4.47, "PBEsol": 4.86, "LDA": 4.89}, "gap_eV": {"r²SCAN+rVV10": 4.25, "r²SCAN": 4.3, "PBEsol": 3.76, "LDA": 3.72, "HSE06": 5.35}, "lattice_constants_A": {"r²SCAN+rVV10": [5.256, 5.065, 5.299], "r²SCAN": [5.274, 5.077, 5.324], "PBEsol": [5.25, 5.063, 5.307], "LDA": [5.198, 5.024, 5.257]}, "what_explains_them_in_r²SCAN+rVV10": {"angles_deg": [98.2, 90.3, 90.0], "volume_per_cation_site_A3": 34.9, "density_g_per_cm3": 9.841, "by_element": {"Gd": {"coordination": 6.7, "bond_A": 2.306, "bader_charge_e": 2.2, "mean_born_charge_e": 3.97, "shift_against_O_pm_per_MV_per_cm": 0.5}, "Hf": {"coordination": 6.5, "bond_A": 2.119, "bader_charge_e": 2.71, "mean_born_charge_e": 5.08, "shift_against_O_pm_per_MV_per_cm": 0.43}, "O": {"coordination": 3.3, "bond_A": 2.132, "bader_charge_e": -1.37, "mean_born_charge_e": -2.55}}, "mean_stress_in_the_plane_GPa": -1.1, "vacancies'_and_guest_anions'_sites": [{"what": "anion vacancy", "bonded_sites": ["Gd", "Hf", "Hf"], "nearest_dopant_A": 2.1, "nearest_vacancy_A": 5.4}, {"what": "anion vacancy", "bonded_sites": ["Hf", "Hf", "Hf"], "nearest_dopant_A": 3.5, "nearest_vacancy_A": 5.4}], "effective_polar_frequency_per_cm": 335, "ions'_part_of_the_permittivity_33": {"linear": 10.7, "between fields of ±1 MV/cm": 10.7}}}}, "r²SCAN+rVV10_structure_of_the_polar_phase": {"cell_A": [[10.512, 0.0, 0.0], [0.0, 10.13, 0.0], [-0.011, 0.104, 10.239]], "fractional_positions": {"Gd": "0.9863 0.9978 0.0000; 0.7623 0.4845 0.7318; 0.4995 0.4896 0.5000; 0.5132 0.2538 0.2482", "Hf": "0.9838 0.9900 0.5056; 0.0160 0.7562 0.7535; 0.0190 0.7574 0.2487; 0.9811 0.4929 0.9977; 0.9919 0.4940 0.4929; 0.0179 0.2587 0.7511; 0.0208 0.2616 0.2514; 0.7645 0.9897 0.7492; 0.7643 0.9919 0.2606; 0.7398 0.7714 0.0191; 0.7358 0.7570 0.5002; 0.7688 0.4913 0.2475; 0.7341 0.2611 0.9990; 0.7592 0.2532 0.4846; 0.4802 0.9928 0.9989; 0.4756 0.9742 0.4837; 0.4976 0.7676 0.7474; 0.5124 0.7530 0.2423; 0.4822 0.4944 0.0064; 0.5090 0.2611 0.7692; 0.2603 0.9955 0.7490; 0.2609 0.9909 0.2483; 0.2320 0.7571 0.9984; 0.2276 0.7543 0.5030; 0.2684 0.4913 0.7505; 0.2661 0.4907 0.2523; 0.2312 0.2658 0.0064; 0.2381 0.2596 0.5042", "O": "0.8559 0.8485 0.8756; 0.8795 0.8479 0.6279; 0.8661 0.8582 0.3816; 0.8748 0.8535 0.1387; 0.9257 0.5955 0.8226; 0.8233 0.5847 0.5405; 0.9368 0.5898 0.3098; 0.8137 0.5941 0.0631; 0.8727 0.3442 0.8753; 0.8964 0.3528 0.6152; 0.8791 0.3587 0.3683; 0.8845 0.3612 0.1238; 0.9282 0.0898 0.8056; 0.8166 0.0848 0.5765; 0.9230 0.1021 0.3373; 0.8082 0.1053 0.0973; 0.6137 0.8645 0.8753; 0.6211 0.9086 0.6213; 0.6110 0.8723 0.3755; 0.6308 0.9044 0.1287; 0.6084 0.6483 0.6315; 0.6786 0.6517 0.3272; 0.5724 0.6628 0.0681; 0.6104 0.3972 0.8742; 0.6318 0.3236 0.6181; 0.6435 0.3856 0.3706; 0.6370 0.4000 0.1172; 0.6775 0.1490 0.8239; 0.6619 0.1240 0.3686; 0.5636 0.1623 0.0494; 0.3589 0.8616 0.8734; 0.3757 0.8553 0.6213; 0.3625 0.8445 0.3760; 0.3838 0.8563 0.1228; 0.4389 0.5975 0.8310; 0.3243 0.6018 0.5845; 0.4322 0.5881 0.3080; 0.3177 0.5963 0.0731; 0.3664 0.3601 0.8803; 0.3831 0.3495 0.6369; 0.3617 0.3568 0.3802; 0.3727 0.3632 0.1226; 0.4316 0.0854 0.8184; 0.3397 0.0975 0.5726; 0.4250 0.0704 0.3195; 0.3180 0.0928 0.0724; 0.1190 0.8879 0.8672; 0.1324 0.8948 0.6225; 0.1122 0.8947 0.3749; 0.1392 0.8848 0.1279; 0.1817 0.6542 0.8228; 0.0665 0.6581 0.5762; 0.1797 0.6549 0.3298; 0.0634 0.6624 0.0682; 0.1172 0.3947 0.8761; 0.1394 0.3957 0.6255; 0.1210 0.3915 0.3757; 0.1303 0.4046 0.1268; 0.1809 0.1572 0.8297; 0.0768 0.1534 0.5770; 0.1822 0.1562 0.3268; 0.0749 0.1707 0.0841"}}, "notes_on_the_results": {"doubts": ["In every method the tetragonal cell has distorted with the cell's own period, and only 10 to 33% of the Hf and Zr that could have eight bonds keep them. That can halve its permittivity."]}, "run_times": ["one phase's search with PET-MAD, and its r²SCAN+rVV10 relaxations in our DFT code, 3 runs (94 atoms): 1,795 to 2,089 s each on 4 vCPUs (AMD EPYC).", "one phase's search with PET-MAD, and its r²SCAN+rVV10 relaxations in our DFT code, 3 runs (94 atoms): 2,365 to 3,696 s each on 8 vCPUs (AMD EPYC).", "one phase's r²SCAN+rVV10 relaxations in our DFT code as a clamped film, with starts and steps from PET-MAD, 3 runs (94 atoms): 175 to 842 s each on 8 vCPUs (AMD EPYC, Intel Xeon).", "r²SCAN+rVV10 relaxations and responses to fields and strains, for 3 phases, in our DFT code (94 atoms): 4,947 s on 16 vCPUs (Intel Xeon).", "the phases relaxed again in r²SCAN, in our DFT code, with steps from PET-MAD (94 atoms): 398 s on 8 vCPUs (Intel Xeon).", "r²SCAN relaxations and responses to fields and strains, for 3 phases, in our DFT code (94 atoms): 1,861 s on 16 vCPUs (AMD EPYC).", "the phases relaxed again in PBEsol, in our DFT code, with steps from PET-MAD (94 atoms): 226 s on 8 vCPUs (Intel Xeon).", "PBEsol relaxations and responses to fields and strains, for 3 phases, in our DFT code (94 atoms): 1,964 s on 16 vCPUs (Intel Xeon).", "the phases relaxed again in LDA, in our DFT code, with steps from PET-MAD (94 atoms): 552 s on 8 vCPUs (Intel Xeon).", "LDA relaxations and responses to fields and strains, for 3 phases, in our DFT code (94 atoms): 1,675 s on 16 vCPUs (AMD EPYC).", "HSE06 single points in our DFT code, with a search for lower electronic states (94 atoms): 31 s on one H100."]}